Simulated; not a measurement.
{"formula": "Tl3CeSe3", "space_group": "P2_1/m", "property": "Bader charges", "method": {"name": "r²SCAN+rVV10, with Bader's analysis of the density", "program": "our DFT code", "known_error": "In our tests on over 100 crystals, our DFT code's and VASP's mean charges of an element differed by 0.01 e in the median, and by about 0.3 e at most, in perchlorates, where our DFT code's match a calculation with all the electrons."}, "notes": ["Sites are numbered by element in the order of the structure's list, and are given only where an element's atoms differ by 0.05 e or more.", "A Bader charge is not an oxidation state: in a salt it's usually smaller, and in an alloy it also counts how the atoms share the space.", "Our own script averages the atoms' charges, and gives any maximum of the density on a bond between two like atoms of a non-metal or metalloid to those atoms.", "The values leave out spin–orbit coupling.", "The remaining notes are on the crystal's structure and ground state.", "r²SCAN leaves the 4f electron of trivalent Ce at the Fermi level, which can make an insulator a metal. A partly filled 4f shell has several states in r²SCAN, and a calculation can end in one that is up to 0.1 eV per atom above the lowest.", "The ground state's band edges weren't searched for again with spin–orbit coupling, so its gap with that may be too wide. The ground state's two gaps alone don't show whether spin–orbit coupling has inverted the bands.", "Beside the open 4f shell of trivalent Ce, Eu or Yb, the gap in r²SCAN+rVV10 usually opens at the 4f levels, and was 4 to 8 times too narrow in our tests on five oxides.", "With spin–orbit coupling a gap in r²SCAN+rVV10 is usually too narrow, unless the bands are inverted, so it needn't be nearer the real one than the gap without.", "r²SCAN+rVV10 can choose the wrong magnetic order, or give one to a crystal that really has none."], "caution": "The crystal's structure or ground state is in some doubt; see the notes after the results.", "values": {"mean_charges_e": {"Tl": 0.48, "Ce": 1.78, "Se": -1.07}, "charges_of_unlike_sites_e": {"Tl1": 0.51, "Tl2": 0.44, "Tl3": 0.48, "Se1": -1.07, "Se2": -1.17, "Se3": -0.98}, "mean_basin_volumes_Å3": {"Tl": 35.9, "Ce": 21.2, "Se": 33.1}}, "structure": {"cell": {"a": 8.857, "b": 4.348, "c": 12.281, "beta": 100.75}, "sites": [["Tl", "2e", 0.0925, 0.25, 0.3489], ["Tl", "2e", 0.1996, 0.25, 0.8522], ["Tl", "2e", 0.6807, 0.25, 0.8914], ["Ce", "2e", 0.6059, 0.25, 0.3817], ["Se", "2e", 0.165, 0.25, 0.6015], ["Se", "2e", 0.6281, 0.25, 0.6273], ["Se", "2e", 0.5618, 0.25, 0.1396]], "relaxed_in": "r²SCAN+rVV10", "starting_structure": "a calculated one from the Alexandria database"}, "ground_state": {"method": "r²SCAN+rVV10", "program": "our DFT code", "energy_above_hull_meV_per_atom": 13, "magnetic_order": "antiferromagnetic", "kind_of_order_is_decided_in_this_method": false}, "notes_on_the_results": {"notes": ["The remaining notes are on the crystal's structure and ground state.", "The crystal's relaxation moved far from the starting structure.", "The magnetic order is undecided, since the states that were compared may fill their orbitals differently."]}, "run_times": {"this_property": ["Our DFT code, r²SCAN+rVV10 single point with Bader charges (28 atoms, 56 k-points, spin-polarised): 6.5 min on 16 vCPUs (Intel Xeon)."]}}